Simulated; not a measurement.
{"formula": "SrCuAs", "space_group": "P6_3/mmc", "property": "refractive index and optical absorption", "method": {"name": "r²SCAN by independent particles, moved to HSE06's gap, without excitons, local fields, phonons or spin–orbit coupling", "program": "dft", "known_error": "In our tests on 54 crystals with direct gaps over 1.2 eV, it missed the refractive index measured below the gap by 3% on average, while Abbe numbers were about a quarter too high, and absorption near the edge was often only half the measured."}, "notes": ["The onsets share the error of HSE06's gap. In our tests on 80 compounds of Cu or Ag, HSE06 missed the measured gap by 0.35 eV on average, and was usually too narrow."], "caution": "Some of these results are doubtful; see the notes after them.", "structure": {"cell": {"a": 4.247, "c": 8.565}, "sites": [["Sr", "2a", 0, 0, 0], ["Cu", "2c", "1/3", "2/3", 0.25], ["As", "2d", "1/3", "2/3", 0.75]], "relaxed_in": "r²SCAN", "starting_structure": "a calculated one from the Materials Project"}, "values": {"refractive_index_at_long_wavelengths": 3.33, "electronic_permittivity": 11.1, "refractive_index_at_589_nm": 4.37, "refractive_index_at_589_nm_by_polarisation": {"across c": 4.63, "along c": 3.8}, "birefringence_at_long_wavelengths": 0.555, "birefringence_at_589_nm": 0.828, "abbe_number": null, "onset_of_direct_absorption_at_1_per_μm_eV": 0.98, "onset_above_band_gap_eV": 0.45, "onset_of_direct_absorption_at_10_per_μm_eV": 2.12, "direct_absorption_at_589_nm_per_μm": 9.6, "efficiency_of_an_ideal_solar_cell_0.5_μm_thick_by_direct_absorption_percent": 11.2}, "ground_state": {"method": "r²SCAN", "program": "dft", "energy_above_hull_meV_per_atom": 0, "magnetic_order": "none"}, "notes_on_the_results": {"notes": ["Every transition is moved up by 0.29 eV, which makes the least direct gap 0.89 eV, as in HSE06. The band gap in HSE06 is 0.53 eV, and without phonons nothing is absorbed between the two.", "The transition across r²SCAN's least direct gap, at Γ, is allowed: its Kane energy 2|p|²/m is 4.8 eV, as a mean over polarisations (7.2 across c and 0.00 along c). That is summed over the 2 transitions within about 0.03 eV of the lowest.", "Some polarisation reaches 1 per μm at 0.93 eV, and at 2.20 eV all of them do, a spread of 1.27 eV. By axis, it is first reached at 0.93 eV across c and 2.20 eV along c.", "Up to 8 eV, the mean ε₂, smoothed, has peaks of 21 at 2.7 eV, 9.4 at 4.3 eV and 8.6 at 6.4 eV.", "Light of 589 nm lies above the direct gap, so the index there is the real part of a complex one, which we haven't tested and which can change fast with the wavelength. The mean index rises by 0.5366 from 656 to 486 nm, for an Abbe number of 6.3, which doesn't count, since the crystal absorbs at or near those wavelengths.", "Sunlight (AM1.5G) offers 65.6 mA/cm² above the band gap of 0.53 eV, of which a film 500 nm thick on a mirror, with no reflection at its front, absorbs 46.3. With only the radiative loss of a perfect absorber with that gap, a film's efficiency would be 11.2%. That counts only direct absorption. With so indirect a gap a real film also absorbs with a phonon's help, as silicon does, and could be far more efficient.", "The remaining notes are on the crystal's structure and ground state.", "In r²SCAN, a gap as narrow as this crystal's is often half the real one, or less."]}, "run_times": {"this_property": ["HSE06 single point with band energies, 2 runs (6 atoms, 196 k-points): 22 s (bands at 1 k-point) and 41 s (bands at 3 k-points) on 16 vCPUs (AMD EPYC).", "r²SCAN single point with independent-particle optics, 2 runs (6 atoms, 324 k-points): 7 s (1 k-point for the optics, 20 empty bands) and 2.1 min (36 empty bands) on 4 vCPUs (AMD EPYC).", "Together these used 26 vCPU-minutes."]}}